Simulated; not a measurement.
{"formula": "AgScSeS", "space_group": "R3m", "property": "refractive index and optical absorption", "method": {"name": "r²SCAN by independent particles, moved to HSE06's gap, without excitons, local fields, phonons or spin–orbit coupling", "program": "dft", "known_error": "In our tests on 54 crystals with direct gaps over 1.2 eV, it missed the refractive index measured below the gap by 3% on average, while Abbe numbers were about a quarter too high, and absorption near the edge was often only half the measured."}, "notes": ["The onsets share the error of HSE06's gap. In our tests on 80 compounds of Cu or Ag, HSE06 missed the measured gap by 0.35 eV on average, and was usually too narrow.", "The remaining notes are on the crystal's structure and ground state.", "r²SCAN puts Cu's and Ag's filled d levels too high, so such a compound's gap is typically 0.6 to 1.1 eV too narrow, and can close."], "caution": "Some of these results are doubtful; see the notes after them.", "values": {"refractive_index_at_long_wavelengths": 2.71, "electronic_permittivity": 7.32, "refractive_index_at_589_nm": 3.02, "refractive_index_at_589_nm_by_polarisation": {"across c": 3.01, "along c": 3.03}, "birefringence_at_long_wavelengths": 0.054, "birefringence_at_589_nm": 0.024, "abbe_number": null, "onset_of_direct_absorption_at_1_per_μm_eV": 2.76, "onset_above_band_gap_eV": 0.82, "onset_of_direct_absorption_at_10_per_μm_eV": 2.96, "direct_absorption_at_589_nm_per_μm": 0, "efficiency_of_an_ideal_solar_cell_0.5_μm_thick_by_direct_absorption_percent": 5.0}, "structure": {"cell": {"a": 3.856, "c": 20.85}, "sites": [["Ag", "3a", 0, 0, 0], ["Sc", "3a", 0, 0, 0.1557], ["Se", "3a", 0, 0, 0.4111], ["S", "3a", 0, 0, 0.8835]], "relaxed_in": "r²SCAN", "starting_structure": "a calculated one, made by putting other elements into a structure from the Materials Project or the Crystallography Open Database and relaxing it with the learned potential PET-OMat"}, "ground_state": {"method": "r²SCAN", "program": "dft", "energy_above_hull_meV_per_atom": 16, "magnetic_order": "none"}, "notes_on_the_results": {"notes": ["Every transition is moved up by 0.71 eV, which makes the least direct gap 2.75 eV, as in HSE06. The band gap in HSE06 is 1.94 eV, and without phonons nothing is absorbed between the two.", "The transition across r²SCAN's least direct gap, at Γ, is allowed: its Kane energy 2|p|²/m is 1.71 eV, as a mean over polarisations (2.5 across c and 0.14 along c). Several states lie at each end, and the Kane energy is summed over those at one end.", "Some polarisation reaches 1 per μm at 2.75 eV, and at 2.92 eV all of them do, a spread of 0.17 eV. By axis, it is first reached at 2.75 eV across c and 2.92 eV along c.", "Up to 10 eV, the mean ε₂, smoothed, has peaks of 14 at 3.3 eV and 10 at 5.6 eV.", "The mean index rises by 0.3642 from 656 to 486 nm, for an Abbe number of 5.5, which doesn't count, since with phonons the crystal would absorb some of that light across its indirect gap.", "Sunlight (AM1.5G) offers 16.0 mA/cm² above the band gap of 1.94 eV, of which a film 500 nm thick on a mirror, with no reflection at its front, absorbs 3.4 by direct transitions. With only the radiative loss of a perfect absorber with that gap, a film's efficiency would be 5.0%. With so indirect a gap a real film also absorbs with a phonon's help, as silicon does, and could be far more efficient.", "Spin–orbit coupling, which is left out, narrows the band gap by 0.10 eV, and may move the onsets by as much."]}, "run_times": {"this_property": ["HSE06 single point with band energies (4 atoms, 196 k-points, bands at 3 k-points): 16 s on 16 vCPUs (Intel Xeon).", "r²SCAN single point with independent-particle optics, 2 runs (4 atoms, 242 k-points): 11 s (1 k-point for the optics, 13 empty bands) and 6.9 min (23 empty bands) on 4 vCPUs (AMD EPYC).", "Together these used 33 vCPU-minutes."]}}